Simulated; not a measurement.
{"formula": "NaCrF6", "space_group": "P-1", "property": "band gap", "method": {"name": "HSE06, without phonons or spin–orbit coupling", "program": "dft", "known_error": "In our tests on 44 magnetic insulators of 3d metals, HSE06 missed the measured gap, mostly an edge of absorption, by 0.7 eV on average, and was usually too wide."}, "notes": ["The least direct gap is taken within one spin.", "Excitations within a partly filled d shell can absorb light far below this gap.", "Coordinates of k are in the reciprocal axes of the conventional cell.", "The remaining notes are on the crystal's structure and ground state.", "The crystal's structure is within 0.1 Å of space group R-3.", "r²SCAN+U can choose the wrong magnetic order, or give one to a crystal that really has none.", "With a U, an order of the d orbitals can distort a crystal far more than it really does."], "caution": "The crystal's structure or ground state is in some doubt; see the notes after the results.", "structure": {"cell": {"a": 5.116, "b": 5.12, "c": 5.598, "alpha": 90.25, "beta": 116.97, "gamma": 119.28}, "sites": [["Na", "1a", 0, 0, 0], ["Cr", "1g", 0, 0.5, 0.5], ["F", "2i", 0.1347, 0.2845, 0.7109], ["F", "2i", 0.1355, 0.4221, 0.2817], ["F", "2i", 0.4242, 0.8393, 0.7172]], "relaxed_in": "r²SCAN+U (U = 1 eV on Cr)", "starting_structure": "a calculated one from the Materials Project"}, "values": {"band_gap_eV": 2.81, "gap_type": "indirect, but nearly direct", "valence_top_at": "zone-boundary point k = (0, 0.5, 0)", "conduction_bottom_at": "Γ", "least_direct_gap_eV": 2.83, "least_direct_gap_at": "zone-boundary point k = (0, 0.5, 0)", "sizes_of_the_largest_moments_within_atomic_spheres_μB": {"Cr": 0.85}}, "ground_state": {"method": "r²SCAN+U", "program": "dft", "energy_above_hull_meV_per_atom": 0, "band_gap_eV": 0.85, "magnetic_order": "ferromagnetic", "kind_of_order_is_decided_in_this_method": false}, "notes_on_the_results": {"notes": ["Both edges belong to the majority spin.", "The remaining notes are on the crystal's structure and ground state.", "The crystal's relaxation began in space group R-3 with 8 atoms in the primitive cell, and didn't keep that symmetry.", "The magnetic order is undecided, since the lowest states are too close to rank with confidence."]}, "run_times": {"this_property": ["HSE06 single point with band energies (8 atoms, 4×4×4 k-mesh, bands at 2 k-points, spin-polarised): 27 s on 16 vCPUs (Intel Xeon)."]}}